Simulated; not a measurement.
{"material": "amorphous Si₀.₉Sn₀.₁O₂ on monolayer MoSe₂", "family": "amorphous insulators on monolayer channels", "design": {"channel": "MoSe2", "host": "Si", "guest": "Sn", "share": 0.1, "nitrogen": 0}, "what": "one periodic stack of amorphous Si₀.₉Sn₀.₁O₂ and monolayer MoSe₂, with two interfaces", "formula": "Mo12Sn5H8O96Se24Si41", "method": "A stack is periodic, with one perfect trigonal prismatic sheet of 12 formula units between the two faces of a film of the insulator. The film was melted and quenched alone by the learned potential PET-MAD, with every mass set to 25 u, and four hydrogens on each face, which extra anions balance (two H₂O in an oxide). Restraints kept it within 21 Å, the anions apart, and each hydrogen on an anion near its face. That potential, with D3's dispersion, laid the sheet on the film and set the stack's height. Then r²SCAN+rVV10 relaxed its atoms for up to about eight steps at Γ, and r²SCAN at one other k-point lined up the sheet and the film's middle by the potentials at their atoms. The insulator's edges are medians over 6 cells of the glass alone, which PET-MAD quenched and r²SCAN relaxed. They are from PBE0 with 1/ε∞ of exact exchange, in one snapshot of PET-MAD's zero-point and 300 K vibrations. The sheet is cut from the 2H crystal, as r²SCAN+rVV10 relaxes that. Its edges are the free sheet's in HSE06, each moved as spin–orbit coupling moves r²SCAN's. The code is our DFT code, but for the crystal, the spin–orbit shifts and the glass's ε∞, which are VASP's.", "check_against_measurements": {"summary": "This method failed its check, against 20 barriers for holes by photoemission on MoS₂ and WS₂ of one or more layers. A change of insulator was 1.31 eV off (root mean square), where 0.5 was allowed and predicting no change gives 1.28. The values were 1.0 eV off, and the worst, one each of TiO₂ and ZnO, 2.5 eV. Three changes of channel on silica were 0.95 eV off, against 0.57. Six conduction edges by internal photoemission were from 0.4 eV too low to 1.4 eV too high. These figures are from before hydrogen was tethered to the anions in the melt. The channel's gap, which the barrier for electrons subtracts, is unchecked, as are the density, the permittivity and the bonds.", "properties": {}}, "caveats": ["The barriers rest on the dipoles of the film's faces, which the potential and the assumed amount of hydrogen set, and the standard errors leave that out. The potential feels no long-range field, and nothing keeps a film unpolarised. So a stack's barriers are for the film's middle, between faces whose own can differ by 2 eV. An insulator that is grown on a sheet may meet it quite differently, and its screening of the sheet's gap isn't included.", "A stack has a gap if r²SCAN gives it over 0.3 eV at its one k-point. The others are averaged in, and the mean is unsound if they are the majority.", "By our own rule, a cell is partly crystallised if its cations' strongest Bragg peak is over half a perfect crystal's. Glassy ones have 0.15 to 0.4 of it, and some lie between.", "The hybrid's gaps of these glasses can miss those of real films by about 2 eV either way. Silica's is 9.9 eV against a measured 8.9 (Afanas'ev and Stesmans, 2000).", "The quick quench leaves defects in some films, such as molecules of water, or silicon with under four anions."], "this_stack": {"electron_barrier_ev": 2.527, "hole_barrier_ev": 5.201, "r2scan_gap_at_one_k_point_ev": 0.674}, "mean_of_all_stacks": {"electron_barrier_ev": null, "hole_barrier_ev": null, "percent_with_a_gap": 43.75}, "partly_crystallised": false, "strongest_bragg_peak_of_the_cations": 0.161, "closest_pair_across_without_hydrogen": {"atoms": "Se–O", "angstrom": 3.11}, "hydrogens_on_no_anion": 0, "oxygens_with_two_or_more_hydrogens": 2, "silicons_with_under_four_anions": 0, "quench_ps": 13.8, "structure_from_learned_potential": {"lattice_angstrom": [[11.46, 0.0, 0.0], [-5.73, 9.924, 0.0], [0.0, 0.0, 27.193]], "sites_fractional": [["Mo", 0.1902, 0.6817, 0.0607], ["Se", 0.8559, 0.3471, 0.9995], ["Se", 0.8572, 0.3485, 0.1207], ["Mo", 0.3563, 0.0136, 0.0616], ["Se", 0.0238, 0.6822, 0.9999], ["Se", 0.0235, 0.6808, 0.1217], ["Mo", 0.1911, 0.1808, 0.0612], ["Se", 0.8572, 0.8478, 0.0001], ["Se", 0.8561, 0.8475, 0.1218], ["Mo", 0.3573, 0.515, 0.0613], ["Se", 0.0238, 0.18, 1.0], ["Se", 0.0232, 0.1805, 0.1208], ["Mo", 0.523, 0.8475, 0.0612], ["Se", 0.191, 0.515, 0.9998], ["Se", 0.1892, 0.5144, 0.1208], ["Mo", 0.524, 0.3478, 0.0619], ["Se", 0.1908, 0.0145, 0.0004], ["Se", 0.19, 0.0142, 0.1223], ["Mo", 0.69, 0.6817, 0.0608], ["Se", 0.3589, 0.3483, 0.0012], ["Se", 0.3565, 0.3483, 0.1225], ["Mo", 0.8555, 0.0133, 0.0609], ["Se", 0.5231, 0.6813, 0.0001], ["Se", 0.5232, 0.6811, 0.1221], ["Mo", 0.6899, 0.1802, 0.0612], ["Se", 0.357, 0.8486, 0.0002], ["Se", 0.356, 0.8465, 0.1221], ["Mo", 0.8571, 0.515, 0.0605], ["Se", 0.5233, 0.1807, 0.0013], ["Se", 0.5235, 0.1805, 0.1224], ["Mo", 0.0236, 0.8479, 0.0612], ["Se", 0.6892, 0.5137, 0.0001], ["Se", 0.6914, 0.5163, 0.1216], ["Mo", 0.0231, 0.3476, 0.0602], ["Se", 0.6894, 0.0138, 0.0001], ["Se", 0.6894, 0.0136, 0.1223], ["O", 0.0138, 0.3566, 0.2127], ["O", 0.3062, 0.9532, 0.2516], ["O", 0.2876, 0.299, 0.5637], ["Si", 0.5373, 0.6714, 0.3726], ["O", 0.3296, 0.2928, 0.7201], ["O", 0.4213, 0.9861, 0.6385], ["Si", 0.405, 0.6048, 0.4711], ["O", 0.8936, 0.3594, 0.8122], ["Si", 0.0319, 0.5081, 0.3524], ["Si", 0.2258, 0.0151, 0.2837], ["O", 0.2291, 0.0303, 0.8674], ["Si", 0.7885, 0.029, 0.6212], ["Si", 0.2837, 0.0006, 0.4645], ["O", 0.6037, 0.1654, 0.5431], ["O", 0.6658, 0.516, 0.6747], ["O", 0.0086, 0.3078, 0.4482], ["O", 0.5771, 0.9542, 0.8032], ["Si", 0.0165, 0.4106, 0.5708], ["O", 0.8552, 0.699, 0.7208], ["O", 0.161, 0.0425, 0.5746], ["Si", 0.5394, 0.8507, 0.7575], ["O", 0.1269, 0.8101, 0.5994], ["O", 0.2827, 0.4986, 0.6114], ["O", 0.5133, 0.2041, 0.6916], ["Si", 0.5731, 0.2295, 0.8665], ["Si", 0.199, 0.1609, 0.6979], ["O", 0.4145, 0.193, 0.6019], ["O", 0.7627, 0.3717, 0.7244], ["O", 0.4322, 0.6386, 0.3255], ["O", 0.2205, 0.0797, 0.4306], ["Si", 0.7731, 0.0582, 0.7255], ["O", 0.4588, 0.2508, 0.8934], ["O", 0.1785, 0.8893, 0.5054], ["O", 0.3284, 0.2385, 0.8127], ["O", 0.0711, 0.2023, 0.8215], ["Si", 0.7362, 0.2269, 0.5762], ["O", 0.7886, 0.0981, 0.3746], ["O", 0.2437, 0.3289, 0.4232], ["Sn", 0.7041, 0.4971, 0.7442], ["Si", 0.5864, 0.1021, 0.4871], ["O", 0.7974, 0.1252, 0.5785], ["O", 0.3063, 0.443, 0.7861], ["Si", 0.6803, 0.2736, 0.2634], ["Si", 0.6576, 0.8701, 0.4902], ["Si", 0.6696, 0.2442, 0.6903], ["Si", 0.2083, 0.9044, 0.8338], ["O", 0.4151, 0.2607, 0.3777], ["O", 0.0808, 0.0801, 0.7381], ["O", 0.1547, 0.1673, 0.3511], ["O", 0.6808, 0.1239, 0.7185], ["O", 0.0718, 0.5703, 0.5726], ["O", 0.5739, 0.0921, 0.8866], ["O", 0.3469, 0.1726, 0.2898], ["Si", 0.2927, 0.6109, 0.6489], ["O", 0.2292, 0.25, 0.9009], ["O", 0.1793, 0.5648, 0.7825], ["O", 0.5418, 0.456, 0.7793], ["O", 0.1667, 0.6373, 0.6582], ["Si", 0.8243, 0.8286, 0.5739], ["O", 0.0624, 0.66, 0.362], ["Sn", 0.836, 0.2527, 0.4153], ["O", 0.1032, 0.0385, 0.2654], ["O", 0.943, 0.8263, 0.544], ["O", 0.4952, 0.8851, 0.2807], ["O", 0.806, 0.2539, 0.2777], ["O", 0.8717, 0.1153, 0.6738], ["Si", 0.4798, 0.892, 0.6551], ["Si", 0.1917, 0.813, 0.3674], ["O", 0.317, 0.5709, 0.2259], ["Si", 0.0291, 0.2692, 0.6707], ["Si", 0.3981, 0.1117, 0.6513], ["O", 0.6904, 0.7211, 0.3596], ["Sn", 0.0637, 0.3658, 0.7968], ["O", 0.55, 0.8306, 0.3752], ["O", 0.874, 0.1054, 0.7704], ["O", 0.4513, 0.8661, 0.7142], ["O", 0.6378, 0.9502, 0.6415], ["Sn", 0.7728, 0.9206, 0.3775], ["Si", 0.5009, 0.0141, 0.8343], ["O", 0.9267, 0.9186, 0.8063], ["O", 0.7134, 0.2556, 0.633], ["Si", 0.3161, 0.5783, 0.7607], ["Si", 0.0733, 0.66, 0.6184], ["Si", 0.3818, 0.3569, 0.7735], ["Si", 0.9672, 0.321, 0.2699], ["Si", 0.2745, 0.4286, 0.5583], ["Si", 0.4643, 0.2106, 0.3306], ["O", 0.0472, 0.333, 0.7235], ["O", 0.7106, 0.3711, 0.8658], ["O", 0.3451, 0.8955, 0.84], ["O", 0.2315, 0.8735, 0.4205], ["Si", 0.9922, 0.0712, 0.7861], ["Si", 0.043, 0.0987, 0.3083], ["Si", 0.4571, 0.0041, 0.275], ["O", 0.0053, 0.3475, 0.6268], ["O", 0.6849, 0.8955, 0.7318], ["O", 0.7596, 0.8767, 0.4481], ["O", 0.9112, 0.9675, 0.3281], ["O", 0.9692, 0.5436, 0.8823], ["O", 0.2515, 0.0655, 0.6758], ["O", 0.0642, 0.7759, 0.8506], ["Sn", 0.9737, 0.7808, 0.7843], ["O", 0.3479, 0.1418, 0.5062], ["Si", 0.4397, 0.7874, 0.3286], ["O", 0.1104, 0.421, 0.8752], ["O", 0.0338, 0.4702, 0.2943], ["Si", 0.1576, 0.4074, 0.4259], ["O", 0.4584, 0.702, 0.7801], ["O", 0.8423, 0.5699, 0.8025], ["O", 0.4677, 0.0671, 0.331], ["O", 0.171, 0.9155, 0.331], ["O", 0.0135, 0.2147, 0.2871], ["O", 0.7749, 0.7152, 0.617], ["O", 0.4987, 0.7624, 0.483], ["Si", 0.8099, 0.6409, 0.6593], ["O", 0.7061, 0.8258, 0.5407], ["O", 0.1385, 0.4659, 0.3741], ["O", 0.6142, 0.3156, 0.3089], ["O", 0.438, 0.0162, 0.4657], ["O", 0.6624, 0.0131, 0.4919], ["O", 0.7223, 0.387, 0.2205], ["O", 0.3276, 0.5725, 0.702], ["Si", 0.258, 0.2078, 0.3972], ["Si", 0.8578, 0.4596, 0.8404], ["O", 0.4112, 0.7509, 0.6269], ["O", 0.1211, 0.3838, 0.5403], ["O", 0.568, 0.1268, 0.2414], ["Si", 0.1048, 0.8919, 0.5542], ["O", 0.4773, 0.5838, 0.4217], ["O", 0.8764, 0.962, 0.6084], ["O", 0.6812, 0.2285, 0.4516], ["O", 0.2492, 0.5471, 0.4567], ["O", 0.3052, 0.7819, 0.344], ["O", 0.1316, 0.2161, 0.6578], ["O", 0.8643, 0.3545, 0.5509], ["O", 0.1719, 0.9049, 0.7752], ["O", 0.9253, 0.6077, 0.643], ["Si", 0.3062, 0.1699, 0.5582], ["O", 0.396, 0.527, 0.5219], ["Si", 0.3093, 0.1928, 0.8693], ["O", 0.8835, 0.4098, 0.3748], ["O", 0.5194, 0.157, 0.8118], ["H", 0.351, 0.5703, 0.2584], ["H", 0.0256, 0.29, 0.1953], ["H", 0.7474, 0.4757, 0.2321], ["H", 0.2207, 0.5273, 0.2299], ["H", 0.1467, 0.229, 0.8834], ["H", 0.0756, 0.4827, 0.8839], ["H", 0.0171, 0.6443, 0.8756], ["H", 0.2003, 0.4554, 0.888]]}, "structure_after_r2scan": {"lattice_angstrom": [[11.46, 0.0, 0.0], [-5.73, 9.924, 0.0], [0.0, 0.0, 27.193]], "sites_fractional": [["Mo", 0.2171, 0.7133, 0.0565], ["Se", 0.8823, 0.3784, 0.9954], ["Se", 0.8839, 0.3807, 0.1176], ["Mo", 0.3836, 0.0457, 0.057], ["Se", 0.0505, 0.7138, 0.9955], ["Se", 0.0504, 0.7129, 0.1177], ["Mo", 0.2185, 0.2133, 0.0569], ["Se", 0.8834, 0.8793, 0.9955], ["Se", 0.8834, 0.8788, 0.118], ["Mo", 0.3836, 0.5462, 0.0571], ["Se", 0.0497, 0.2118, 0.9961], ["Se", 0.0504, 0.2122, 0.1169], ["Mo", 0.55, 0.8795, 0.0571], ["Se", 0.2172, 0.5462, 0.9955], ["Se", 0.2157, 0.5461, 0.1174], ["Mo", 0.5509, 0.3801, 0.0575], ["Se", 0.2179, 0.0468, 0.9959], ["Se", 0.2172, 0.046, 0.1182], ["Mo", 0.7169, 0.7129, 0.0567], ["Se", 0.3856, 0.3807, 0.9965], ["Se", 0.3838, 0.3801, 0.1186], ["Mo", 0.8823, 0.0446, 0.0569], ["Se", 0.5499, 0.713, 0.9959], ["Se", 0.55, 0.7126, 0.1183], ["Mo", 0.7176, 0.2126, 0.0573], ["Se", 0.3841, 0.88, 0.9956], ["Se", 0.383, 0.8788, 0.1183], ["Mo", 0.8836, 0.5463, 0.0563], ["Se", 0.5519, 0.2136, 0.997], ["Se", 0.55, 0.2121, 0.1183], ["Mo", 0.0504, 0.88, 0.0567], ["Se", 0.7163, 0.5458, 0.9955], ["Se", 0.7181, 0.5473, 0.1179], ["Mo", 0.0495, 0.3797, 0.0564], ["Se", 0.7167, 0.0457, 0.9959], ["Se", 0.7168, 0.0457, 0.1186], ["O", 0.0166, 0.3526, 0.2138], ["O", 0.2987, 0.9455, 0.2534], ["O", 0.2806, 0.2909, 0.5664], ["Si", 0.5297, 0.6636, 0.3732], ["O", 0.3225, 0.2878, 0.7196], ["O", 0.4141, 0.9785, 0.6403], ["Si", 0.3974, 0.5952, 0.4716], ["O", 0.8897, 0.3523, 0.813], ["Si", 0.0237, 0.5001, 0.353], ["Si", 0.2178, 0.0073, 0.2848], ["O", 0.2214, 0.0242, 0.8655], ["Si", 0.7821, 0.0215, 0.6226], ["Si", 0.2777, 0.9939, 0.4655], ["O", 0.5965, 0.1558, 0.5451], ["O", 0.661, 0.5052, 0.6758], ["O", 0.0022, 0.3, 0.4498], ["O", 0.5734, 0.9458, 0.8044], ["Si", 0.0096, 0.4031, 0.5724], ["O", 0.8492, 0.6921, 0.7218], ["O", 0.1551, 0.0352, 0.5769], ["Si", 0.5345, 0.8423, 0.7588], ["O", 0.1226, 0.8035, 0.6008], ["O", 0.277, 0.4924, 0.6121], ["O", 0.5067, 0.1964, 0.6934], ["Si", 0.5693, 0.2221, 0.8675], ["Si", 0.1917, 0.1542, 0.6984], ["O", 0.4088, 0.1865, 0.6038], ["O", 0.7566, 0.3625, 0.726], ["O", 0.4243, 0.6306, 0.3266], ["O", 0.2182, 0.0761, 0.4317], ["Si", 0.7665, 0.0501, 0.7267], ["O", 0.4536, 0.2441, 0.892], ["O", 0.1726, 0.8837, 0.5069], ["O", 0.3248, 0.2306, 0.8114], ["O", 0.0653, 0.1935, 0.8222], ["Si", 0.7298, 0.2189, 0.5777], ["O", 0.7793, 0.0883, 0.3769], ["O", 0.2374, 0.3225, 0.4241], ["Sn", 0.6986, 0.4881, 0.7454], ["Si", 0.5806, 0.0939, 0.4888], ["O", 0.7932, 0.1185, 0.5799], ["O", 0.2988, 0.4344, 0.7869], ["Si", 0.6743, 0.2682, 0.2622], ["Si", 0.6507, 0.8608, 0.4917], ["Si", 0.6627, 0.2354, 0.6919], ["Si", 0.2028, 0.898, 0.8326], ["O", 0.409, 0.2566, 0.3772], ["O", 0.0738, 0.0735, 0.7386], ["O", 0.1462, 0.159, 0.3526], ["O", 0.6736, 0.115, 0.72], ["O", 0.0657, 0.563, 0.5742], ["O", 0.5676, 0.0836, 0.8871], ["O", 0.3381, 0.1658, 0.2902], ["Si", 0.2869, 0.6036, 0.6501], ["O", 0.2288, 0.2482, 0.8999], ["O", 0.1732, 0.5571, 0.7835], ["O", 0.5355, 0.4525, 0.7783], ["O", 0.1616, 0.631, 0.6597], ["Si", 0.8173, 0.8201, 0.5758], ["O", 0.0558, 0.6523, 0.3635], ["Sn", 0.8308, 0.2456, 0.4161], ["O", 0.0945, 0.03, 0.2672], ["O", 0.9373, 0.8195, 0.5464], ["O", 0.4892, 0.8795, 0.2824], ["O", 0.7994, 0.247, 0.2763], ["O", 0.8651, 0.1084, 0.6751], ["Si", 0.4734, 0.8848, 0.6566], ["Si", 0.1846, 0.8055, 0.3687], ["O", 0.3127, 0.5791, 0.229], ["Si", 0.0223, 0.2622, 0.6722], ["Si", 0.3915, 0.1044, 0.653], ["O", 0.6835, 0.7129, 0.3616], ["Sn", 0.0602, 0.3584, 0.7988], ["O", 0.5432, 0.8227, 0.3763], ["O", 0.8666, 0.0969, 0.7717], ["O", 0.446, 0.8586, 0.7157], ["O", 0.6314, 0.944, 0.6427], ["Sn", 0.7655, 0.9116, 0.3791], ["Si", 0.497, 0.0075, 0.8347], ["O", 0.9194, 0.9091, 0.8061], ["O", 0.7066, 0.2464, 0.6347], ["Si", 0.3098, 0.5706, 0.7619], ["Si", 0.0682, 0.6533, 0.62], ["Si", 0.3757, 0.3503, 0.7732], ["Si", 0.9612, 0.3141, 0.2698], ["Si", 0.2671, 0.4198, 0.5594], ["Si", 0.458, 0.2062, 0.3299], ["O", 0.0418, 0.3252, 0.7251], ["O", 0.7067, 0.3635, 0.8665], ["O", 0.3402, 0.8905, 0.8383], ["O", 0.2241, 0.8666, 0.4219], ["Si", 0.9853, 0.0627, 0.7868], ["Si", 0.0346, 0.0907, 0.3096], ["Si", 0.4507, 0.998, 0.2757], ["O", 0.9987, 0.3419, 0.6288], ["O", 0.6793, 0.8869, 0.7324], ["O", 0.7537, 0.8696, 0.4499], ["O", 0.9031, 0.959, 0.3298], ["O", 0.9663, 0.5374, 0.8829], ["O", 0.2446, 0.0581, 0.6772], ["O", 0.0593, 0.7695, 0.8499], ["Sn", 0.9666, 0.7719, 0.785], ["O", 0.3413, 0.1349, 0.5081], ["Si", 0.4322, 0.7796, 0.3294], ["O", 0.106, 0.4112, 0.8764], ["O", 0.0255, 0.4618, 0.2954], ["Si", 0.1503, 0.3999, 0.4267], ["O", 0.4528, 0.6933, 0.7809], ["O", 0.8363, 0.5613, 0.8032], ["O", 0.4613, 0.0629, 0.3315], ["O", 0.1645, 0.9089, 0.3327], ["O", 0.0043, 0.2066, 0.2894], ["O", 0.7674, 0.7064, 0.6187], ["O", 0.492, 0.7519, 0.4848], ["Si", 0.8037, 0.6325, 0.6607], ["O", 0.6997, 0.8174, 0.5425], ["O", 0.1302, 0.4577, 0.3751], ["O", 0.6065, 0.3108, 0.3075], ["O", 0.4322, 0.0106, 0.4673], ["O", 0.6529, 0.0022, 0.4949], ["O", 0.7216, 0.3821, 0.2197], ["O", 0.3216, 0.5643, 0.703], ["Si", 0.2527, 0.2023, 0.3976], ["Si", 0.8541, 0.4523, 0.8418], ["O", 0.4055, 0.7439, 0.6284], ["O", 0.1131, 0.3746, 0.542], ["O", 0.5601, 0.1199, 0.2418], ["Si", 0.0992, 0.8851, 0.5559], ["O", 0.4693, 0.5753, 0.4223], ["O", 0.8688, 0.9527, 0.6108], ["O", 0.6788, 0.2212, 0.4545], ["O", 0.2415, 0.5396, 0.4578], ["O", 0.2993, 0.7751, 0.3463], ["O", 0.1232, 0.208, 0.6582], ["O", 0.8573, 0.3474, 0.5527], ["O", 0.1634, 0.8954, 0.7739], ["O", 0.9207, 0.6015, 0.6445], ["Si", 0.3001, 0.1628, 0.56], ["O", 0.3871, 0.5147, 0.522], ["Si", 0.3045, 0.1864, 0.8684], ["O", 0.8754, 0.4015, 0.3758], ["O", 0.519, 0.1514, 0.8119], ["H", 0.3366, 0.5531, 0.2594], ["H", 0.0272, 0.2863, 0.1955], ["H", 0.702, 0.4534, 0.2247], ["H", 0.216, 0.5218, 0.2265], ["H", 0.1381, 0.2147, 0.8875], ["H", 0.0751, 0.4738, 0.8875], ["H", 0.0119, 0.6373, 0.8776], ["H", 0.1876, 0.4286, 0.8932]]}, "definitions": "The barrier for holes is the channel's valence edge less the insulator's, and that for electrons is the insulator's conduction edge less the channel's. By our own rule, the glass's valence edge passes over one filled level for every 20 anions, which in oxides usually puts it 0.2 to 0.7 eV under the highest, and with nitrogen can put it further. Its conduction edge passes over up to as many empty levels that are spread over fewer than ten atoms.", "notes_on_the_results": {"why_null": "Most of this design's stacks have no gap, so charge can cross their interfaces and pin the line-up. The mean barriers are left null, as are those of each stack with no gap."}, "run_times": ["r²SCAN and HSE06 on the channel in our DFT code, 2 runs (3 to 12 atoms): 10 to 58 s each on 16 vCPUs (AMD EPYC).", "melt, quench and vibrations of the glass with PET-MAD, 6 runs (117 atoms): 1,488 to 1,783 s each on 4 vCPUs (Intel Xeon).", "r²SCAN relaxation of the glass in our DFT code, 6 runs (117 atoms): 205 to 580 s each on 16 vCPUs (AMD EPYC, Intel Xeon).", "levels of the glass in our DFT code, once with HSE06 and twice with dielectric-dependent PBE0, 6 runs (117 atoms): 222 to 464 s each on 16 vCPUs (AMD EPYC).", "melt and quench of the film with PET-MAD, 16 runs (150 atoms): 1,483 to 2,950 s each on 4 vCPUs (AMD EPYC, Intel Xeon).", "relaxation of the sheet on the film with PET-MAD and D3, 16 runs (186 atoms): 388 to 868 s each on 4 vCPUs (AMD EPYC, Intel Xeon).", "r²SCAN+rVV10 relaxation of the stack in our DFT code, 16 runs (186 atoms): 90 to 1,015 s each on 16 vCPUs (AMD EPYC, Intel Xeon)."]}